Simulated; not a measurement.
{"formula": "La2AgAl2", "space_group": "C2/m", "property": "optical response and colour of a metal", "method": {"name": "r²SCAN", "program": "dft", "known_error": "In our tests on 21 metals, its reflectance near 633 nm missed the measured one by 4 percentage points in the median, but by 19 to 28 in copper, TiN and AuAl₂, and in an earlier test by 38 in VN."}, "notes": ["The spectrum is that of independent particles, without local fields or spin–orbit coupling. The free electrons' damping isn't calculated, but taken as 0.1 eV. The transitions between bands are smeared by 0.1 eV, and their lifetimes, which would smooth peaks and dips, are left out.", "A reflectance is a flat surface's at normal incidence, and the colour is that of its mirror reflection in daylight. They and ε are means over polarisations. The film is free-standing and has that mean ε, and the sunlight is AM1.5G. The sphere is far smaller than the wavelength, and a value for a range is a mean over photon energy.", "r²SCAN puts the filled d bands of Ag too high, so any transitions from them begin too low, in a true metal by some tenths of an eV. r²SCAN misplaces the f levels of La, so the transitions from or to them are unreliable.", "The lowest plasmon is taken as the first energy at which ε₁ rises through zero with an ε₂ under 2, or under 5 if that zero is sharp. The strongest peak of energy loss can lie far higher. Over 8 eV ε₁ often grazes zero, so the plasmon can be many eV wide, and another zero could have counted. Its energy hasn't been tested against measurement."], "values": {"unscreened_plasma_energy_of_free_electrons_eV": 2.41, "least_unscreened_plasma_energy_over_polarisations_eV": 2.26, "polarisation_of_plasmon_and_onset": "in the direction in which the crystal conducts best", "lowest_plasmon_eV": 11.8, "interband_onset_eV": null, "reflectance_percent": {"450 nm": 56, "550 nm": 57, "633 nm": 58, "650 nm": 58}, "permittivity_at_633_nm": {"ε1": -3.9, "ε2": 21}, "interband_ε2": {"0.5 eV": 68, "0.75 eV": 46, "1 eV": 35, "1.25 eV": 28, "1.5 eV": 23, "2 eV": 20, "3 eV": 8.4, "5 eV": 6.9}, "plasmonic_quality_−ε1/ε2_at_633_nm": 0.19, "colour_CIELAB": {"L*": 80, "a*": 1, "b*": 1, "C*": 1}, "sunlight_absorbed_by_an_opaque_piece_percent": 41, "daylight_through_a_10_nm_film_percent": 25, "width_of_hyperbolic_range_eV": 0.0, "absorption_of_a_small_sphere_in_water_um2_per_um3": {"400 to 700 nm": 20, "700 to 1350 nm": 5.6}, "mean_interband_ε2_from_800_to_2500_nm": 37}, "structure": {"cell": {"a": 10.975, "b": 4.794, "c": 11.241, "beta": 117.67}, "sites": [["La", "4i", 0.081, 0, 0.3929], ["La", "4i", 0.3142, 0, 0.8254], ["Ag", "4i", 0.3742, 0, 0.1458], ["Al", "4i", 0.0825, 0, 0.9436], ["Al", "4i", 0.3776, 0, 0.3892]], "relaxed_in": "r²SCAN", "starting_structure": "a calculated one from the Alexandria database"}, "ground_state": {"method": "r²SCAN", "program": "dft", "energy_above_hull_meV_per_atom": 47, "magnetic_order": "none"}, "notes_on_the_results": {"notes": ["The free electrons' plasma energy is 2.41 eV (2.6 at 27° from c, 2.3 at 55° from a and 2.3 along b). The plasmon is given for light polarised in the direction in which the crystal conducts best. With the transitions between bands, the lowest plasmon lies at 11.80 eV, where that polarisation's ε₁ rises through zero and ε₂, with the free electrons' part, is 0.44.", "For light polarised in the direction in which the crystal conducts best, the ε₂ of the transitions between bands is already over 1 at 0.3 eV, the lowest energy that is looked at, so no onset is given. A clear window, in which it stays under 1 just above the plasmon, is looked for only where the plasmon lies under 5 eV.", "At 633 nm, depending on the polarisation, the reflectance runs from 55 to 62%, a contrast of 7 points.", "The absorption of a small sphere of it in water has no strong, clear peak between 0.5 and 5 eV, but rises to 69 μm² per μm³ by 5 eV. The sphere's plasmon needs ε₁ near −3.5 and a small ε₂.", "From 3.33 eV to 4.59 eV, ε₁ is negative for one polarisation and positive for another, and that is the widest of several such stretches. But to count as hyperbolic it has to be larger in size than ε₂ in both, and no such range is 0.05 eV wide. Within that stretch it comes nearest at 3.60 eV, where ε is −2.6 + 5.7i at 12° from a and 1.5 + 8.0i along b."]}, "run_times": {"this_property": ["r²SCAN single point with independent-particle optics (10 atoms, 240 k-points, 120-point k-mesh for the optics, 169 bands, k·p interpolation between the k-points): 41 s on 16 vCPUs (AMD EPYC)."]}}